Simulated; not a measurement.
{"formula": "Sr3In6Sn5", "space_group": "Pmmn", "property": "orbital make-up of the electronic states", "method": {"name": "r²SCAN, with Löwdin's projections of the states", "program": "our DFT code", "known_error": "In our tests on 61 crystals, our DFT code and VASP agreed within 0.05 eV on a centre and 1 point on a share nine times in ten, but another choice of orbitals often changes a share by 10 to 60% of itself, and typically moves a centre by 0.1 eV, or by 0.3 for an early metal's d and 0.7 for a metal's p."}, "notes": ["Our DFT code projects the states on free atoms' orbitals, made orthogonal by Löwdin's method, and our own script averages over energy, so counts and shares are approximate.", "A shell's centre is the mean energy of the middle 80% of its filled states, over all its element's atoms, and its marks are the means around their 10% and 90% points. Its count includes its share of the bonds, so a formally empty shell has one too.", "Energies are from the Fermi level, and states are counted down to −17 eV. A shell may have gaps between its marks, so its centre is a mean and needn't be a level. Weight in a distant band can pull a mark far out, and the centre too.", "Densities of states are of both spins, and are converged to about 5%, except beside narrow peaks and in dips. Those at the Fermi level are averaged over about 0.1 eV, so beside a steep edge they take in its tail.", "The rest of the states lies in shells that aren't named, such as most elements' outer s, or in no orbital, as between the atoms. Most metals' empty p shells aren't projected on, so their neighbours' counts and shares take in part of that weight.", "The empty d shell of Sr is projected on for the shares, and not for the counts.", "The d shell of Sr is wide enough to take in part of the neighbours' states, so its weight at the Fermi level can be too high.", "These states are calculated without spin–orbit coupling, which would split In 5p and Sn 5p.", "The remaining notes are on the crystal's structure and ground state.", "r²SCAN puts grey tin, the reference for Sn, about 0.1 eV per atom too far below white tin, the metal (against the real difference in Mehl et al., arXiv:2010.07168). So a metal's formation energy can be about 0.1 eV too high for each Sn atom, as our fit to measured intermetallics also finds, with a wide scatter. That changes its energy above the hull only where elemental Sn is a competing phase."], "caution": "The crystal's structure or ground state is in some doubt; see the notes after the results.", "values": {"filled_shells": {"In 5s": {"electrons_per_atom": 1.3, "centre_eV": -5.46, "lower_mark_eV": -9.3, "upper_mark_eV": -1.4}, "In 5p": {"electrons_per_atom": 2.1, "centre_eV": -3.46, "lower_mark_eV": -8.5, "upper_mark_eV": -0.7}, "Sn 5s": {"electrons_per_atom": 1.5, "centre_eV": -7.33, "lower_mark_eV": -9.5, "upper_mark_eV": -2.7}, "Sn 5p": {"electrons_per_atom": 2.9, "centre_eV": -2.87, "lower_mark_eV": -6.3, "upper_mark_eV": -0.8}}, "states_at_the_fermi_level_per_eV_per_atom": 0.35, "mean_states_per_eV_per_atom_in_ranges_from_the_fermi_level": {"−1.5 to 0 eV": 0.38, "−0.3 to 0 eV": 0.33, "0 to 0.3 eV": 0.38, "0 to 1.5 eV": 0.51}, "shares_at_the_fermi_level_percent": {"In 5p": 28, "Sn 5p": 27, "Sr 4d": 17, "In 5s": 15, "Sn 5s": 7, "the rest": 6}, "states_at_the_fermi_level_per_eV_per_atom_of_its_element": {"Sr 4d": 0.27, "In 5s": 0.12, "In 5p": 0.23, "Sn 5s": 0.066, "Sn 5p": 0.27}}, "structure": {"origin_choice": 2, "cell": {"a": 4.65, "b": 15.687, "c": 11.589}, "sites": [["Sr", "2a", 0.25, 0.25, 0.2419], ["Sr", "4e", 0.25, 0.5835, 0.2491], ["In", "2b", 0.25, 0.75, 0.0266], ["In", "2b", 0.25, 0.75, 0.501], ["In", "4e", 0.25, 0.0919, 0.5158], ["In", "4e", 0.25, 0.5725, 0.8848], ["Sn", "2a", 0.25, 0.25, 0.6696], ["Sn", "4e", 0.25, 0.1152, 0.9723], ["Sn", "4e", 0.25, 0.5826, 0.6364]], "relaxed_in": "r²SCAN", "starting_structure": "a calculated one from the Alexandria database"}, "ground_state": {"method": "r²SCAN", "program": "our DFT code", "energy_above_hull_meV_per_atom": 65, "magnetic_order": "none"}, "notes_on_the_results": {"notes": ["Within 1.5 eV of the Fermi level the density of states, per eV and atom and averaged over about 0.1 eV, is highest (0.64) at the upper end of that range. Within 1.5 eV of the Fermi level it is lowest (0.31) at −0.70 eV.", "The remaining notes are on the crystal's structure and ground state.", "The crystal's relaxation moved far from the starting structure."]}, "run_times": {"this_property": ["Our DFT code, r²SCAN single point with density of states, 2 runs (28 atoms, 72 k-points, 420-point k-mesh for the density of states): 3.4 to 4.0 min each on 16 vCPUs (Intel Xeon).", "Of these, the runs added for the analysis of the shells (methods run: r²SCAN) used 63 vCPU-minutes.", "Of these, the runs added for the analysis of the Fermi level (methods run: r²SCAN) used 55 vCPU-minutes.", "A calculation may also rest on runs that weren't added for it."]}}